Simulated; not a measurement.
{"formula": "ScTi2Sn", "space_group": "Cmcm", "property": "relaxed structure and formation energy", "method": {"name": "r²SCAN", "program": "dft", "known_error": "On alloys and other crystals with few anions or none in our tests, it missed measured formation enthalpies by 0.05 eV per atom and volumes by 1.5% on average. Its competing phases and elements may have used one too. Put on one zero, their energies agreed within 0.13 meV per atom in nine of ten, but about one magnetic run in fifty ended in another state."}, "notes": ["A learned potential took the relaxation's first steps, and DFT finished it. No distortion of lower symmetry was looked for, except any that an order of spins or orbitals brings, so the crystal may be unstable against one.", "The values with spin–orbit coupling rest on a further run, with no atom moved. All the others leave it out.", "The hull is built from a list of measured and predicted phases of these elements, in the same method. Most of those were relaxed by a learned potential and then loosely by DFT, which in a few left the potential's cell as it was.", "In our tests the cohesive energies of 22 transition metals missed by 0.4 eV per atom on average, and a compound carries its elements' errors in proportion.", "The states at the Fermi level are averaged over about 0.1 eV.", "A label such as Ti1 counts that element's sites, in the structure's order.", "The formation energy is relative to hcp Sc (ferromagnetic in r²SCAN, unlike the real metal; the moments lower that metal by about 40 meV per Sc atom), ω-Ti (lower in r²SCAN than its usual form) and grey Sn.", "Our list of phases has no other structure of this formula, so none was compared.", "r²SCAN puts grey tin, the reference for Sn, about 0.1 eV per atom too far below white tin, the metal (against the real difference in Mehl et al., arXiv:2010.07168). So a metal's formation energy can be about 0.1 eV too high for each Sn atom, as our fit to measured intermetallics also finds, with a wide scatter. That changes its energy above the hull only where elemental Sn is a competing phase."], "structure": {"cell": {"a": 4.087, "b": 19.675, "c": 4.085}, "sites": [["Sc", "4c", 0, 0.188, 0.25], ["Ti", "4c", 0, 0.5492, 0.25], ["Ti", "4c", 0, 0.9494, 0.25], ["Sn", "4c", 0, 0.3409, 0.25]], "relaxed_in": "r²SCAN", "before_relaxation": {"source": "a calculated one from the Alexandria database", "space_group": "Cmcm", "cell": {"a": 4.09, "b": 19.709, "c": 4.084}, "sites": [["Sc", "4c", 0, 0.1887, 0.25], ["Ti", "4c", 0, 0.5492, 0.25], ["Ti", "4c", 0, 0.9494, 0.25], ["Sn", "4c", 0, 0.3409, 0.25]]}}, "values": {"formation_energy_eV_per_atom": -0.444, "energy_above_hull_meV_per_atom": 0, "cohesive_energy_eV_per_atom": 4.61, "band_gap_eV": 0.0, "states_at_fermi_level_per_eV_per_atom": 0.63, "unenhanced_sommerfeld_coefficient_mJ_per_K2_per_mol_of_atoms": 1.49, "density_g_per_cm3": 5.25, "volume_Å3_per_atom": 20.53, "magnetic_order": "none", "formation_energy_with_spin_orbit_eV_per_atom": -0.445, "band_gap_with_spin_orbit_eV": 0.0, "states_at_fermi_level_with_spin_orbit_per_eV_per_atom": 0.63, "dimensions_of_bonding": 3, "is_polar": false, "nearest_neighbours_Å": {"Ti–Ti": 2.81, "Sc–Sn": 2.94}, "neighbours": {"Sc": "5 Sn (4 at 2.94 and 1 at 3.01 Å) and 4 Ti (2 at 3.39 and 2 at 3.41 Å)", "Ti1": "8 Ti (2 at 2.81, 2 at 2.83 and 4 at 2.89 Å), 2 Sn at 2.98 Å and 2 Sc at 3.41 Å [cuboctahedron]", "Ti2": "8 Ti (2 at 2.83, 2 at 2.85 and 4 at 2.89 Å), 2 Sn at 2.96 Å and 2 Sc at 3.39 Å [cuboctahedron]", "Sn": "5 Sc (4 at 2.94 and 1 at 3.01 Å) and 4 Ti (2 at 2.96 and 2 at 2.98 Å)"}, "shortest_distances_of_other_pairs_Å": {"Sc–Sc": 3.78}, "lowest_mixture_of_other_formulas": [{"formula": "ScTiSn", "space_group": "P4/nmm", "share_of_atoms": 0.75, "formation_energy_eV_per_atom": -0.587, "structure_is_from": "Alexandria"}, {"formula": "Ti", "share_of_atoms": 0.25}], "energy_above_that_mixture_meV_per_atom": -4}, "notes_on_the_results": {"notes": ["The relaxed crystal is itself among the listed phases, one from Alexandria.", "No lower state came from starting with parallel or opposed spins."]}, "run_times": {"relaxation_and_ground_state": ["The learned potential PET-MAD, first guess at the structure, which DFT may not use (8 atoms): 9 s on 4 vCPUs (AMD EPYC).", "r²SCAN single point, 8 runs (8 atoms): from 11 s (256 k-points, light settings) to 46 s (256 k-points, spin-polarised, light settings) on 4 vCPUs, summing to 3.0 min.", "r²SCAN single point, 5 runs: from 18 s (8 atoms, 560 k-points) to 35 s (16 atoms, 160 k-points, spin-polarised, light settings) on 16 vCPUs, summing to 2.1 min.", "r²SCAN relaxation (8 atoms, 270 k-points, 5 steps): 75 s on 4 vCPUs (AMD EPYC 7R43).", "r²SCAN single point with band energies (8 atoms, 256 k-points, bands at 254 k-points): 54 s on 4 vCPUs (Intel Xeon Platinum 8124M).", "r²SCAN single point with density of states (8 atoms, 100 k-points, 800-point k-mesh for the density of states): 10 s on 4 vCPUs (AMD EPYC).", "r²SCAN+SOC single point with density of states (8 atoms, 100 k-points, 800-point k-mesh for the density of states): 3 s on one H100 GPU.", "Together these used 55 vCPU-minutes and 3 s of an H100."]}}